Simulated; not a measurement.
{"formula": "CrFe14Zn", "space_group": "Cmmm", "property": "orbital make-up of the electronic states", "method": {"name": "r²SCAN, with Löwdin's projections of the states", "program": "our DFT code", "known_error": "In our tests on 61 crystals, our DFT code and VASP agreed within 0.05 eV on a centre and 1 point on a share nine times in ten, but another choice of orbitals often changes a share by 10 to 60% of itself, and typically moves a centre by 0.1 eV, or by 0.3 for an early metal's d and 0.7 for a metal's p."}, "notes": ["Our DFT code projects the states on free atoms' orbitals, made orthogonal by Löwdin's method, and our own script averages over energy, so counts and shares are approximate.", "A shell's centre is the mean energy of the middle 80% of its filled states, over all its element's atoms, and its marks are the means around their 10% and 90% points. Its count includes its share of the bonds, so a formally empty shell has one too.", "In our tests against measurement (in arXiv:1505.05245 and arXiv:2007.11150), r²SCAN put the d states of Zn and Cd 1.6 to 3.2 eV too high.", "Energies are from the Fermi level, and states are counted down to −12 eV, or −17 for Cr 3d and Zn 3d. A shell may have gaps between its marks, so its centre is a mean and needn't be a level. Weight in a distant band can pull a mark far out, and the centre too.", "Densities of states are of both spins, and are converged to about 5%, except beside narrow peaks and in dips. Those at the Fermi level are averaged over about 0.1 eV, so beside a steep edge they take in its tail.", "The rest of the states lies in shells that aren't named, such as most elements' outer s, or in no orbital, as between the atoms. Most metals' empty p shells aren't projected on, so their neighbours' counts and shares take in part of that weight.", "The remaining notes are on the crystal's structure and ground state.", "r²SCAN puts the magnetic metals Cr, Fe and Co too low in energy beside many of their compounds, so one that has been made can seem unstable, most of all where that element is among its competing phases.", "r²SCAN can give a metal moments that are too large, or that the real one lacks, and can choose the wrong order."], "structure": {"cell": {"a": 5.847, "b": 8.067, "c": 8.067}, "sites": [["Cr", "2a", 0, 0, 0], ["Fe", "2c", 0.5, 0, 0.5], ["Fe", "2d", 0, 0, 0.5], ["Fe", "4e", 0.25, 0.25, 0], ["Fe", "4f", 0.25, 0.25, 0.5], ["Fe", "8n", 0, 0.2512, 0.2491], ["Fe", "8o", 0.2497, 0, 0.2542], ["Zn", "2b", 0.5, 0, 0]], "relaxed_in": "r²SCAN", "starting_structure": "a calculated one from the Alexandria database"}, "values": {"filled_shells": {"Cr 3d": {"electrons_per_atom": 5.0, "centre_eV": -3.2, "lower_mark_eV": -4.6, "upper_mark_eV": -1.3}, "Fe 3d": {"electrons_per_atom": 6.8, "centre_eV": -2.5, "lower_mark_eV": -4.5, "upper_mark_eV": -0.8}, "Zn 3d": {"electrons_per_atom": 9.9, "centre_eV": -7.59, "lower_mark_eV": -7.7, "upper_mark_eV": -7.1}}, "states_at_the_fermi_level_per_eV_per_atom": 0.53, "mean_states_per_eV_per_atom_in_ranges_from_the_fermi_level": {"−1.5 to 0 eV": 1.19, "−0.3 to 0 eV": 0.58, "0 to 0.3 eV": 0.52, "0 to 1.5 eV": 0.68}, "shares_at_the_fermi_level_percent": {"Fe 3d": 73, "Cr 3d": 8, "the rest": 19}, "states_at_the_fermi_level_per_eV_per_atom_of_its_element": {"Cr 3d": 0.7, "Fe 3d": 0.44, "Zn 3d": 0.012}}, "ground_state": {"method": "r²SCAN", "program": "our DFT code", "energy_above_hull_meV_per_atom": 35, "magnetic_order": "ferrimagnetic"}, "notes_on_the_results": {"notes": ["Within 1.5 eV of the Fermi level the density of states, per eV and atom and averaged over about 0.1 eV, is highest (1.68) at −1.20 eV. Within 1.5 eV of the Fermi level it is lowest (0.46) at +0.30 eV."]}, "run_times": {"this_property": ["Our DFT code, r²SCAN single point with density of states (16 atoms, 320 k-points, 1,568-point k-mesh for the density of states, spin-polarised): 2.3 min on 16 vCPUs (Intel Xeon)."]}}